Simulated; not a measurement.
{"formula": "Sc6PtGe2Se3", "space_group": "C2/m", "property": "relaxed structure and formation energy", "method": {"name": "r²SCAN", "program": "dft", "known_error": "On compounds other than oxides and halides in our tests, it missed measured formation enthalpies by 0.06 eV per atom and volumes by 1.6% on average. Its competing phases and elements may have used any of our builds. Put on one zero, their energies agreed within 0.13 meV per atom in nine of ten, but about one magnetic run in fifty ended in another state."}, "notes": ["A learned potential took the relaxation's first steps, and DFT finished it. No distortion of lower symmetry was looked for, except any that an order of spins or orbitals brings, so the crystal may be unstable against one.", "The values with spin–orbit coupling rest on a further run, with no atom moved and the spins started along c. All the others leave it out.", "The hull is built from a list of measured and predicted phases of these elements, in the same method. Most of those were relaxed by a learned potential and then loosely by DFT, which in a few left the potential's cell as it was.", "In our tests the cohesive energies of 22 transition metals missed by 0.4 eV per atom on average, and a compound carries its elements' errors in proportion.", "The states at the Fermi level are averaged over about 0.1 eV.", "A label such as Sc1 counts that element's sites, in the structure's order.", "Our list of phases has no other structure of this formula, so none was compared."], "caution": "Some of these results are doubtful; see the notes after them.", "values": {"formation_energy_eV_per_atom": -1.414, "energy_above_hull_meV_per_atom": 88, "cohesive_energy_eV_per_atom": 5.18, "band_gap_eV": 0.0, "states_at_fermi_level_per_eV_per_atom": 0.44, "unenhanced_sommerfeld_coefficient_mJ_per_K2_per_mol_of_atoms": 1.04, "density_g_per_cm3": 5.64, "volume_Å3_per_atom": 20.77, "magnetic_order": "ferromagnetic", "kind_of_order_is_decided_in_this_method": false, "net_moment_μB_per_formula_unit": 0.48, "formation_energy_with_spin_orbit_eV_per_atom": -1.412, "band_gap_with_spin_orbit_eV": 0.0, "dimensions_of_bonding": 3, "is_polar": false, "nearest_neighbours_Å": {"Sc–Ge": 2.7, "Sc–Pt": 2.7, "Sc–Se": 2.77}, "neighbours": {"Sc1": "2 Ge at 2.70 Å, 1 Pt at 2.71 Å and 3 Se (1 at 2.77 and 2 at 2.81 Å)", "Sc2": "3 Ge (2 at 2.70 and 1 at 2.72 Å) and 3 Se (2 at 2.80 and 1 at 2.81 Å)", "Sc3": "1 Ge at 2.70 Å, 2 Pt at 2.70 Å and 3 Se at 2.80 Å", "Pt": "6 Sc (4 at 2.70 and 2 at 2.71 Å) [octahedron]", "Ge": "6 Sc (5 at 2.70 and 1 at 2.72 Å) [octahedron]", "Se1 and Se2": "6 Sc at 2.77 to 2.81 Å [SeSc₆ octahedron, angles 86 to 94°]"}, "shortest_distances_of_other_pairs_Å": {"Sc–Sc": 3.77, "Pt–Ge": 3.8, "Pt–Pt": 3.85, "Ge–Ge": 3.85}, "lowest_mixture_of_other_formulas": [{"formula": "Sc3GeSe2", "space_group": "Immm", "share_of_atoms": 0.75, "formation_energy_eV_per_atom": -1.603, "structure_is_from": "OQMD"}, {"formula": "Sc2PtGe", "space_group": "P2_1/m", "share_of_atoms": 0.167, "formation_energy_eV_per_atom": -1.142, "structure_is_from": "OQMD"}, {"formula": "ScPt", "space_group": "Cmcm", "share_of_atoms": 0.083, "formation_energy_eV_per_atom": -1.32, "structure_is_from": "OQMD"}], "energy_above_that_mixture_meV_per_atom": 88}, "structure": {"cell": {"a": 17.115, "b": 3.852, "c": 7.849, "beta": 105.55}, "sites": [["Sc", "4i", 0.1641, 0, 0.0887], ["Sc", "4i", 0.1702, 0, 0.5735], ["Sc", "4i", 0.4988, 0, 0.7578], ["Pt", "2a", 0, 0, 0], ["Ge", "4i", 0.3351, 0, 0.6703], ["Se", "2c", 0, 0, 0.5], ["Se", "4i", 0.332, 0, 0.169]], "relaxed_in": "r²SCAN", "before_relaxation": {"source": "a calculated one from the Alexandria database", "space_group": "C2/m", "cell": {"a": 17.146, "b": 3.856, "c": 7.871, "beta": 105.45}, "sites": [["Sc", "4i", 0.1655, 0, 0.089], ["Sc", "4i", 0.1695, 0, 0.5753], ["Sc", "4i", 0.4985, 0, 0.756], ["Pt", "2a", 0, 0, 0], ["Ge", "4i", 0.3347, 0, 0.6695], ["Se", "2c", 0, 0, 0.5], ["Se", "4i", 0.3323, 0, 0.1686]]}}, "notes_on_the_results": {"notes": ["Through its 3 Se, each Sc shares edges with 3 Sc, and corners with 9 Sc (Sc–Se–Sc 86 to 180°). That count leaves out Pt and Ge.", "The formation energy is relative to hcp Sc (ferromagnetic in r²SCAN, unlike the real metal; the moments lower that metal by about 40 meV per Sc atom), fcc Pt, diamond Ge and trigonal Se.", "The ScPt in the mixture lies 15 meV per atom below a measured form, which is in space group Pm-3m (COD 1523662).", "The magnetic order is undecided, since the lowest states are too close to rank with confidence. DFT often gives a metal weak moments that the real one lacks, so this one's may not be real.", "Its states at the Fermi level have no value with spin–orbit coupling, since the ground state and the further runs with it and without it don't all have the same net moment, which may or may not be the coupling's doing.", "The moments vanish in a run with spin–orbit coupling, so the magnetic order that is given may exist only without it."]}, "run_times": {"relaxation_and_ground_state": ["The learned potential PET-MAD, first guess at the structure, which DFT may not use (12 atoms): 11 s on 4 vCPUs (Intel Xeon).", "r²SCAN single point, 2 runs (12 atoms): 25 s (36 k-points, spin-polarised) and 31 s (135 k-points, light settings) on 4 vCPUs (Intel Xeon).", "r²SCAN single point, 12 runs: from 5 s (12 atoms, 135 k-points, spin-polarised, light settings) to 2.0 min (24 atoms, 72 k-points, spin-polarised, light settings) on 16 vCPUs, summing to 6.3 min.", "r²SCAN relaxation, 2 runs (12 atoms, 160 k-points): 8 s (4 steps) and 56 s (spin-polarised, 6 steps) on 16 vCPUs.", "r²SCAN single point with band energies (12 atoms, 405 k-points, bands at 282 k-points, spin-polarised): 35 s on 16 vCPUs (AMD EPYC).", "r²SCAN single point with density of states (12 atoms, 80 k-points, 640-point k-mesh for the density of states, spin-polarised): 15 s on 16 vCPUs (AMD EPYC).", "r²SCAN+SOC single point with density of states (12 atoms, 80 k-points, 640-point k-mesh for the density of states): 1.7 min on 16 vCPUs (AMD EPYC).", "Together these used 2.7 vCPU-hours."]}}